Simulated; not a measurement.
{"formula": "KPbAs", "space_group": "P6_3mc", "property": "orbital make-up of the electronic states", "method": {"name": "r²SCAN+rVV10, with Löwdin's projections of the states", "program": "our DFT code", "known_error": "In our tests on 61 crystals, our DFT code and VASP agreed within 0.05 eV on a centre and 1 point on a share nine times in ten, but another choice of orbitals often changes a share by 10 to 60% of itself, and typically moves a centre by 0.1 eV, or by 0.3 for an early metal's d and 0.7 for a metal's p."}, "notes": ["Our DFT code projects the states on free atoms' orbitals, made orthogonal by Löwdin's method, and our own script averages over energy, so counts and shares are approximate.", "A shell's centre is the mean energy of the middle 80% of its filled states, over all its element's atoms, and its marks are the means around their 10% and 90% points. Its count includes its share of the bonds, so a formally empty shell has one too.", "Energies are from the valence-band top, and states are counted down to −17 eV. A shell may have gaps between its marks, so its centre is a mean and needn't be a level. Weight in a distant band can pull a mark far out, and the centre too.", "The shares of the highest filled and the lowest empty state are means over any states that are degenerate with them. Those within 0.3 eV can differ, since a flatter band nearby can outweigh that state.", "The rest of the states lies in shells that aren't named, such as most elements' outer s, or in no orbital, as between the atoms. Most metals' empty p shells aren't projected on, so their neighbours' counts and shares take in part of that weight.", "These states are calculated without spin–orbit coupling, which would split Pb 6p, and could mix or swap the make-up of the band edges.", "The remaining notes are on the crystal's structure and ground state.", "The ground state's two gaps alone don't show whether spin–orbit coupling has inverted the bands.", "Without spin–orbit coupling, the gap in r²SCAN+rVV10 of a compound of Pb, Bi or Po can be far wider than the real one, as it is in PbTe and Bi₂Te₃.", "With spin–orbit coupling a gap in r²SCAN+rVV10 is usually too narrow, unless the bands are inverted, so it needn't be nearer the real one than the gap without."], "structure": {"cell": {"a": 4.272, "c": 12.326}, "sites": [["K", "2b", "1/3", "2/3", 0], ["Pb", "2a", 0, 0, 0.2204], ["As", "2b", "1/3", "2/3", 0.3306]], "relaxed_in": "r²SCAN+rVV10", "starting_structure": "a calculated one from the Alexandria database"}, "values": {"filled_shells": {"K 3p": {"electrons_per_atom": 6.0, "centre_eV": -14.83, "lower_mark_eV": -14.9, "upper_mark_eV": -14.8}, "Pb 6s": {"electrons_per_atom": 1.7, "centre_eV": -8.23, "lower_mark_eV": -11.3, "upper_mark_eV": -4.5}, "Pb 6p": {"electrons_per_atom": 2.3, "centre_eV": null, "lower_mark_eV": null, "upper_mark_eV": -1.0}, "As 4s": {"electrons_per_atom": 1.7, "centre_eV": -10.19, "lower_mark_eV": -11.7, "upper_mark_eV": -6.7}, "As 4p": {"electrons_per_atom": 3.8, "centre_eV": -2.06, "lower_mark_eV": -5.4, "upper_mark_eV": -0.9}}, "shares_within_0.3_eV_of_the_valence_band_top_percent": {"As 4p": 66, "Pb 6p": 16, "Pb 6s": 9, "As 4s": 1, "the rest": 8}, "shares_within_0.3_eV_of_the_conduction_band_bottom_percent": {"Pb 6p": 47, "As 4p": 20, "As 4s": 13, "Pb 6s": 5, "the rest": 15}, "shares_of_the_highest_filled_state_percent": {"As 4p": 72, "Pb 6s": 12, "Pb 6p": 10, "the rest": 6}, "shares_of_the_lowest_empty_state_percent": {"Pb 6p": 54, "As 4p": 20, "As 4s": 13, "the rest": 12}}, "ground_state": {"method": "r²SCAN+rVV10", "program": "our DFT code", "energy_above_hull_meV_per_atom": 0, "magnetic_order": "none"}, "notes_on_the_results": {"notes": ["Part of Pb 6p lies far down, among the s bands, which pull its lower mark down to −8.5 eV, and can pull its centre too, which comes out at −2.54 eV, so neither is given as a value.", "The highest energy at which K 3p holds most of the states is −14.75 eV, and the next band begins 2.60 eV above that."]}, "run_times": {"this_property": ["Our DFT code, r²SCAN+rVV10 single point with density of states (6 atoms, 192 k-points, 1,125-point k-mesh for the density of states): 27 s on 16 vCPUs (Intel Xeon)."]}}